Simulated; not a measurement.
{"formula": "Ba2HgTe2F2", "space_group": "P-4m2", "property": "Bader charges", "method": {"name": "r²SCAN+rVV10, with Bader's analysis of the density", "program": "our DFT code", "known_error": "In our tests on over 100 crystals, our DFT code's and VASP's mean charges of an element differed by 0.01 e in the median, and by about 0.3 e at most, in perchlorates, where our DFT code's match a calculation with all the electrons."}, "notes": ["A Bader charge is not an oxidation state: in a salt it's usually smaller, and in an alloy it also counts how the atoms share the space.", "Our own script averages the atoms' charges, and gives any maximum of the density on a bond between two like atoms of a non-metal or metalloid to those atoms.", "The values leave out spin–orbit coupling.", "The remaining notes are on the crystal's structure and ground state.", "The gap in r²SCAN+rVV10 is typically 20 to 30% too narrow, by our tests.", "With spin–orbit coupling a gap in r²SCAN+rVV10 is usually too narrow, so it needn't be nearer the real one than the gap without."], "structure": {"cell": {"a": 4.534, "c": 9.459}, "sites": [["Ba", "2g", 0, 0.5, 0.3528], ["Hg", "1a", 0, 0, 0], ["Te", "2g", 0, 0.5, 0.8179], ["F", "1c", 0.5, 0.5, 0.5], ["F", "1d", 0, 0, 0.5]], "relaxed_in": "r²SCAN+rVV10", "starting_structure": "a calculated one from the Open Quantum Materials Database"}, "values": {"mean_charges_e": {"Ba": 1.57, "Hg": 0.11, "Te": -0.76, "F": -0.86}, "mean_basin_volumes_Å3": {"Ba": 25.4, "Hg": 28.1, "Te": 42.9, "F": 14.9}}, "ground_state": {"method": "r²SCAN+rVV10", "program": "our DFT code", "energy_above_hull_meV_per_atom": 0, "magnetic_order": "none"}, "run_times": {"this_property": ["Our DFT code, r²SCAN+rVV10 single point with Bader charges (7 atoms, 192 k-points): 40 s on 4 vCPUs (Intel Xeon)."]}}